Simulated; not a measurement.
{"formula": "AgMnCrS4", "space_group": "Imma", "property": "lattice thermal conductivity", "of": {"temperature_K": 300}, "method": {"name": "the phonons' Boltzmann equation with three-phonon, four-phonon and isotope scattering but none by electrons or spins, and wave-like tunnelling between branches, on forces from r²SCAN", "program": "The DFT code, phono3py 4.13 and FourPhonon 1.3, with our own scripts for the force constants", "known_error": "In our test on six metals, against the lattice's part in published calculations that have the electrons' scattering, three came within 15% and three were about 2 to 4 times too high, and four carbides and nitrides that we checked for their high values were 4 to 9 times too high."}, "notes": ["The crystal is taken as perfectly ordered, and any mixing of its elements on one kind of site, as in a solid solution, would usually lower the conductivity, and greatly if their masses differ widely.", "The conductivity is a mean over directions, for the perfect lattice as it is at 0 K, whether or not that survives to this temperature.", "The force constants were fitted to the forces in 100 randomly displaced supercells, without the long-range forces of Born charges, which need a gap.", "The forces are those of the ferromagnetic state that was calculated, at 0 K. Heat that the spins carry is left out, and so is their scattering of phonons. That scattering would lower the lattice's part, above all where the spins are disordered.", "In r²SCAN the crystal has no gap, or one of under 0.1 eV. Heat that electrons carry, which is most of a good metal's, is left out, and so is their scattering of phonons. In our test, InAs, InSb and black phosphorus, whose calculated gaps are under 0.1 eV, came within 13% of their measured conductivities. Cu, TiC and θ-TaN came within 15% of the lattice's part in published calculations that have that scattering, but W was 4 times as high. Al was about 2 to 3.5 times as high as published even without it. TiN, HfN, TaC and NbC, which were checked for their high values, were 4 to 9 times as high as published lattice parts.", "The strongest bonds set the cubic forces' share, which says little of a loosely held atom.", "The carriers' medians are weighted by the heat that each mode carries, and that of the free path needn't be the product of the other two. These medians follow whichever modes still carry the heat, so more scattering can raise them.", "Branches are counted from the lowest at each wavevector.", "The phonons' mesh has 490 wavevectors, and a listed mode's share of the heat is that of all its equivalent wavevectors together. The modes nearest Γ also stand for the longer waves that the mesh misses, so their shares, and those of the lowest frequencies, depend on the mesh.", "Tunnelling between branches is in the conductivity, and is left out of the shares of the heat and of the medians.", "An element's sites are numbered in the order in which the structure lists them.", "The heat capacity and the diffusivity too are the vibrations' alone.", "The supercells' electrons are smeared by 0.2 eV, which weakens any anomaly that comes from the Fermi surface.", "Wavevectors q are in the reciprocal axes of the conventional cell.", "The remaining notes are on the crystal's structure and ground state.", "Without a U, r²SCAN can turn an insulating sulfide or selenide with moments into a metal, as r²SCAN did GaV₄S₈ in our tests, though most such metals had no gap in HSE06 either.", "r²SCAN can give a metal moments that are too large, or that the real one lacks, and can choose the wrong order."], "structure": {"cell": {"a": 7.204, "b": 7.177, "c": 10.096}, "sites": [["Ag", "4e", 0, 0.25, 0.6218], ["Mn", "4c", 0.25, 0.25, 0.25], ["Cr", "4a", 0, 0, 0], ["S", "8h", 0, 0.0302, 0.2381], ["S", "8i", 0.2209, 0.25, 0.0156]], "relaxed_in": "r²SCAN", "starting_structure": "a guess, made by putting other elements into another crystal's structure, and relaxing or resizing it with learned potentials"}, "values": {"conductivity_W_per_m_K": 5.7, "conductivity_by_axis_W_per_m_K": {"a": 5.1, "b": 6.2, "c": 5.7}, "isotopically_pure_conductivity_W_per_m_K": 5.7, "conductivity_in_100_nm_grains_W_per_m_K": 3.5, "conductivity_by_axis_within_one_100_nm_grain_W_per_m_K": {"a": 3.3, "b": 3.8, "c": 3.5}, "frequency_below_which_heat_is_carried_in_100_nm_grains_cm-1": {"50%": 64, "90%": 187}, "percent_of_heat_by_the_lowest_three_branches_in_100_nm_grains": 54, "lattice_thermal_diffusivity_mm2_per_s": 2.8, "isochoric_heat_capacity_MJ_per_m3_K": 1.99, "heat_carriers": {"median_free_path_nm": 60, "median_speed_km_per_s": 2.3, "median_lifetime_ps": 24, "percent_of_heat_capacity_that_carries_half_the_heat": 0.92}, "frequency_below_which_heat_is_carried_cm-1": {"50%": 47, "90%": 163}, "percent_of_heat_by_frequency_cm-1": {"0 to 25": 20, "25 to 50": 37, "50 to 75": 14, "75 to 100": 2, "100 to 125": 6, "125 to 150": 9, "150 to 175": 4, "175 to 200": 3, "200 to 225": 2, "over 225": 4}, "percent_of_heat_by_branch": {"1": 23, "2": 27, "3": 20, "4": 1, "5": 1, "6": 0, "7 to 42": 28}, "modes_that_carry_the_most_heat": [{"branch": 3, "at": "q = (0, 1/7, 0)", "equivalent_wavevectors": 2, "frequency_cm-1": 35, "speed_km_per_s": 5.0, "lifetime_ps": 73, "percent_of_heat": 4.0}, {"branch": 3, "at": "q = (0, 0, 1/5)", "equivalent_wavevectors": 2, "frequency_cm-1": 33, "speed_km_per_s": 4.8, "lifetime_ps": 62, "percent_of_heat": 3.1}, {"branch": 2, "at": "q = (1/7, 1/7, 1/5)", "equivalent_wavevectors": 8, "frequency_cm-1": 30, "speed_km_per_s": 2.5, "lifetime_ps": 50, "percent_of_heat": 2.1}, {"branch": 3, "at": "q = (1/7, 1/7, 0)", "equivalent_wavevectors": 4, "frequency_cm-1": 46, "speed_km_per_s": 4.6, "lifetime_ps": 27, "percent_of_heat": 2.1}, {"branch": 3, "at": "q = (1/7, 0, 0)", "equivalent_wavevectors": 2, "frequency_cm-1": 34, "speed_km_per_s": 4.9, "lifetime_ps": 41, "percent_of_heat": 2.1}, {"branch": 2, "at": "q = (0, 1/7, 0)", "equivalent_wavevectors": 2, "frequency_cm-1": 18, "speed_km_per_s": 2.6, "lifetime_ps": 130, "percent_of_heat": 2.1}, {"branch": 3, "at": "q = (1/7, 0, 1/5)", "equivalent_wavevectors": 4, "frequency_cm-1": 48, "speed_km_per_s": 4.7, "lifetime_ps": 24, "percent_of_heat": 2.0}, {"branch": 3, "at": "q = (0, 1/7, 1/5)", "equivalent_wavevectors": 4, "frequency_cm-1": 48, "speed_km_per_s": 4.5, "lifetime_ps": 26, "percent_of_heat": 2.0}], "heat_capacity_weighted_anharmonic_linewidth_percent_of_frequency": 1.1, "cubic_forces_at_classical_thermal_displacements_percent_of_harmonic": 18, "four_phonon_percent_of_heat_carrying_phonons_scattering": 7, "tunnelling_percent_of_conductivity": 4}, "ground_state": {"method": "r²SCAN", "program": "dft", "energy_above_hull_meV_per_atom": 0, "magnetic_order": "ferromagnetic"}, "notes_on_the_results": {"notes": ["The conductivity would be 7% higher without four-phonon scattering, and unchanged in the relaxation-time approximation.", "Our own correction for the longest sound waves, which phono3py's mesh samples poorly, gives 14% of the conductivity.", "The grains' walls are taken to scatter every phonon. The conductivity in grains includes 0.20 W/(m K) of tunnelling, which was calculated again with the walls' scattering added to the modes' widths. The values by axis within one grain include tunnelling.", "Tunnelling isn't calculated again for the mean values without four-phonon scattering and with one isotope of each element, but is held at 0.20 W/(m K).", "By the fitted force constants, the lowest optical mode at Γ is 83 cm⁻¹, moving the atoms mostly along b, with 95% of its kinetic energy on Ag; and the lowest mode of the waves that double the cell, at q = (1/2, 0, 1/2), is 48 cm⁻¹, moving the atoms mostly along b, with 43% of its kinetic energy on Ag, 31% on S (18% on S2 and 12% on S1) and 17% on Cr. A mode can be low because its atoms are heavy, so these shares needn't show which atom is held most loosely.", "A separate calculation of its harmonic spectrum, by frozen waves, found no imaginary mode at its own wavevectors."]}, "run_times": {"this_property": ["Drawing of randomly displaced supercells: 1 s on 4 vCPUs (AMD EPYC).", "r²SCAN single point, 104 runs (spin-polarised): from 25 s (42 atoms, 24 k-points) to 3.5 min (70 atoms, 50 k-points) on 16 vCPUs, summing to 1.9 h.", "phono3py and FourPhonon, phonon Boltzmann transport with three-phonon scattering and randomly sampled four-phonon processes, after a fit of force constants to given forces (14 atoms, 490 three-phonon q-points): 3.0 min on 16 vCPUs (AMD EPYC).", "Together these used 31 vCPU-hours."]}}